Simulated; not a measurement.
{"formula": "CuTi2S4", "space_group": "R-3m", "property": "surface energy and work function", "of": {"face": "(0 0 0 1)", "terminations": ["Ti, with Cu at 0.72 Å and 4 S at 1.51 Å beneath it as cut", "Cu, with 4 S at 0.80 Å beneath it as cut"]}, "method": {"name": "r²SCAN on a slab", "program": "dft", "known_error": "In our r²SCAN tests on four faces of Fe and Ni, work functions were 0.25 to 1.0 eV too low, and Fe's mean surface energy matched measurement; other magnets' are untested."}, "notes": ["The slab was started in the crystal's magnetic order, and no other was tried at the face.", "The surface stress is rough: in our test on one face of a metal, it went from 0.8 to 1.9 N/m with the mesh and the thickness.", "The moments are sizes, for each element's outermost atoms, however deep those lie. Each is within a sphere whose radius is about 0.4 of its atom's shortest bond, so a change in that bond at the face changes the value by that alone.", "The cut breaks 7.0 Ti–S (2.47 Å) and 4.7 Cu–S (2.22 Å) bonds per nm², for the two new faces together.", "The slab's two sides differ, so its energy and stress are their means, and any pair of numbers is in the order of the terminations.", "The slab is bare and stoichiometric. A learned potential (PET-OMat) chose its cut and starting positions, from which r²SCAN relaxed it, with its middle held. A reconstruction may have been missed, and no other thickness was tried.", "The remaining notes are on the crystal's structure and ground state.", "A real form can lie above another if it is made at high pressure or temperature. DFT can also misrank two forms, as r²SCAN puts rutile above anatase, and hcp Co above bcc.", "Without a U, r²SCAN can turn an insulating sulfide or selenide with moments into a metal, as r²SCAN did GaV₄S₈ in our tests, though most such metals had no gap in HSE06 either.", "r²SCAN can give a metal moments that are too large, or that the real one lacks, and can choose the wrong order."], "caution": "The crystal's structure or ground state is in some doubt; see the notes after the results.", "values": {"mean_surface_energy_J_per_m2": 0.9, "work_function_eV": [3.3, 4.92], "mean_tensile_surface_stress_averaged_over_directions_N_per_m": -1.1, "outer_atoms_move_out_from_slab_middle_A": [{"Ti": -0.41}, {"Cu": -0.24}], "moment_within_spheres_of_topmost_atoms_μB": [{"Ti": 0.94}, {"Ti": 0.02}], "their_moment_within_spheres_in_the_crystal_μB": [{"Ti": 0.73}, {"Ti": 0.4}]}, "structure": {"cell": {"a": 7.022, "c": 34.694}, "sites": [["Cu", "6c", 0, 0, 0.1465], ["Cu", "6c", 0, 0, 0.3127], ["Ti", "3a", 0, 0, 0], ["Ti", "3b", 0, 0, 0.5], ["Ti", "18h", 0.1662, 0.8338, 0.2511], ["S", "6c", 0, 0, 0.2115], ["S", "6c", 0, 0, 0.3767], ["S", "18h", 0.1593, 0.8407, 0.5422], ["S", "18h", 0.1603, 0.8397, 0.9563]], "relaxed_in": "r²SCAN", "starting_structure": "a measured one from the Crystallography Open Database", "slab": {"atoms": 28, "thickness_A": 11.6, "surface_cell": {"a": 7.02, "b": 7.02, "gamma": 120.0}}}, "ground_state": {"method": "r²SCAN", "program": "dft", "energy_above_hull_meV_per_atom": 22, "magnetic_order": "ferromagnetic", "kind_of_order_is_decided_in_this_method": false}, "notes_on_the_results": {"notes": ["Another cut of this face gives 0.86 J/m².", "Another cut of this face gives 0.85 J/m².", "The remaining notes are on the crystal's structure and ground state.", "The crystal lies 22 meV per atom above another structure of this formula, a measured one (COD 4311684) in space group Fd-3m.", "The magnetic order is undecided, since the lowest states are too close to rank with confidence."]}, "run_times": {"this_property": ["The learned potential PET-OMat, first guess at the structure, which DFT may not use (28 atoms): 16 s on 4 vCPUs (AMD EPYC).", "The learned potential PET-OMat, screening and relaxations of candidate slabs, 4 runs: from 64 s (at most 96 atoms, 1 face) to 3.7 min (at most 146 atoms, 4 faces) on 16 vCPUs, summing to 9.5 min.", "r²SCAN relaxation in a fixed cell, 8 runs (spin-polarised, cell with vacuum): from 2.2 min to 9.9 min (both of those: 56 atoms, 18 k-points, 6 steps) on 16 vCPUs, summing to 41 min.", "r²SCAN single point, 10 runs (spin-polarised): from 57 s (28 atoms, 64 k-points, cell with vacuum) to 10 min (28 atoms, 480 k-points) on 16 vCPUs (Intel Xeon), summing to 62 min.", "Together these used 30 vCPU-hours.", "These runs were for 6 cuts of its faces together."]}}